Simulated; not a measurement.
{"formula": "Er2B2O5Cl2", "space_group": "Pbam", "property": "Bader charges", "method": {"name": "r²SCAN, with Bader's analysis of the density", "program": "our DFT code", "known_error": "In our tests on ten compounds of lanthanides with 4f in the core, our DFT code's charge on the lanthanide was 0.03 to 0.08 e higher than VASP's, and no other element's differed by more."}, "notes": ["Sites are numbered by element in the order of the structure's list, and are given only where an element's atoms differ by 0.05 e or more.", "A Bader charge is not an oxidation state: in a salt it's usually smaller, and in an alloy it also counts how the atoms share the space.", "Our own script averages the atoms' charges, and gives any maximum of the density on a bond between two like atoms of a non-metal or metalloid to those atoms.", "The remaining notes are on the crystal's structure and ground state.", "Er is calculated as trivalent, with its 4f electrons held in the core, so their moment and levels are left out. Its PAW file is pslibrary's, regenerated with an added f projector that was set by agreement with VASP.", "The gap in r²SCAN is usually too narrow, but the 4f levels that are left out, above all Pr's and Tb's, can really lie inside a wide gap, and make the real one narrower still."], "values": {"mean_charges_e": {"Er": 2.25, "B": 2.42, "O": -1.57, "Cl": -0.75}, "charges_of_unlike_sites_e": {"O1": -1.55, "O2": -1.57, "O3": -1.56, "O4": -1.64, "O5": -1.55}, "mean_basin_volumes_Å3": {"Er": 13.2, "B": 1.7, "O": 16.7, "Cl": 34.2}}, "structure": {"cell": {"a": 9.99, "b": 14.765, "c": 5.257}, "sites": [["Er", "4g", 0.0299, 0.1211, 0], ["Er", "4g", 0.07, 0.6087, 0], ["B", "4g", 0.1972, 0.2669, 0], ["B", "4g", 0.2446, 0.9342, 0], ["O", "4g", 0.0617, 0.2757, 0], ["O", "4g", 0.128, 0.4634, 0], ["O", "4g", 0.1335, 0.9876, 0], ["O", "4g", 0.2125, 0.84, 0], ["O", "4g", 0.2425, 0.1803, 0], ["Cl", "4h", 0.0097, 0.1309, 0.5], ["Cl", "4h", 0.0859, 0.6108, 0.5]], "relaxed_in": "r²SCAN", "starting_structure": "a measured one from the Crystallography Open Database"}, "ground_state": {"method": "r²SCAN", "program": "our DFT code", "energy_above_hull_meV_per_atom": 6, "magnetic_order_without_4f_moments": "none"}, "notes_on_the_results": {"notes": ["The basins leave out 6% of the cell, where the density is under 0.001 electrons per bohr³."]}, "run_times": {"this_property": ["Our DFT code, r²SCAN single point with Bader charges (44 atoms, 48 k-points): 35 s on 16 vCPUs (AMD EPYC)."]}}